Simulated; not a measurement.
{"property": "core-level binding energies and their shifts (XPS)", "surface": "bare Mo(110)", "species": "AcOH (acetic acid), adsorbed whole. 1 of its C is bonded to 1 Mo of the surface; 1 of its O is bonded to 3 Mo of the surface; 1 of its O is bonded to 1 Mo of the surface.", "structure_from": "r²SCAN+rVV10 in our DFT code relaxed it, after a search with a learned potential. It's the lowest structure found in which the adsorbate stays whole, and its reactions, which may lead lower, weren't searched for. In that functional it lies at -1.94 eV from the clean slab and the free adsorbate.", "series": ["Core levels after adsorption of the carboxylic acids, RCOOH, on bare Mo(110), changing the group R", "Core levels after adsorption of AcOH on the close-packed faces of bare metals, changing the metal", "Core levels after adsorption of AcOH on the metals, nitrides and oxides that meet in selective deposition, changing the surface"], "slab": "The slab was cut from the bulk crystal, with 4 atomic layers. The lowest 2 are held at the bulk's places. Here its cell has 64 Mo, 2 C, 2 O and 4 H in all, on 1.12 nm², which makes 0.89 of the added species per nm².", "definition": "A binding energy is the energy that takes one electron out of that atom's core shell, with the other electrons relaxed and the nuclei held, as in the main line of an X-ray photoelectron spectrum (XPS). It counts from the Fermi level. For a shift from a gas, the clean face's work function is added. A shift is this line less the other, so that a positive one is a higher binding energy. Its initial-state part is the change in the depth of the shell's Kohn–Sham level without a hole, and its final-state part is the rest, which is negative where the hole is better screened. Satellites, multiplets and vibrations are left out.", "method": "Plane-wave PAW DFT in VASP 6.6.1, in r²SCAN, RPBE and PBEsol, all on that one structure, with a cutoff of 450 eV, real-space projectors, Gaussian smearing of 0.15 eV, a Γ-centred 3×3 mesh, and the Coulomb kernel cut off across the vacuum. The PAW files are Mo_sv, C, O and H. Each energy is the difference of two self-consistent total energies, with and without the hole (ΔSCF). The hole is spherical and has no spin, and the rest of the core is frozen. The runs have no spin. The electron goes to the Fermi level. Our own classical correction, for a charge and its mirror image with the calculated dipole, takes out the repulsion of the hole's periodic images. Charges are Bader's, from critic2, and count the hole's own. They're only a rough guide to a shift, since a hole makes its atom's basin swell, and the border between two atoms of one element moves easily. So a species' gain of Bader electrons overstates what the hole draws from the slab, most of all where its atom is bonded to the surface. A bond here is a distance within about 0.4 Å of the sum of two covalent radii.", "scale": "The calculation gives only differences, so each functional is made to match one measured line of each element, which no shift depends on: O 1s at 539.9 eV in H2O gas (as given by Ozaki et al., 2016); C 1s at 290.84 eV in CH4 gas (as given by Wang and Chong, 2025); Mo 3d5/2 at 227.9 eV from the Fermi level in molybdenum (as given by the X-Ray Data Booklet).", "known_errors": "Our lab check was on faces of metals, clean and with atoms or small molecules. r²SCAN missed 19 measured shifts of the substrate's own top atoms by 0.07 eV on average, or 20% of their mean size (RPBE by 0.06 eV and PBEsol by 0.06 eV), and by 0.1 at most, and had the right sign in 15 of the 15 of 0.2 eV or more. It missed 34 binding energies by 0.20 eV on average, or 0.05% (RPBE by 0.26 eV and PBEsol by 0.27 eV), and by 0.7 at most. In a change of those from one species or surface to another it missed by 0.29 eV, or 23% of the changes' mean size. That met our own marks. On the molecules by which we chose the PAW files, r²SCAN's shifts differed on average from those of all-electron PySCF, whose whole core relaxes, by 0.03 eV for O (2%; 8 molecules; 0.05 eV in the final-state part alone), 0.05 eV for C (1%; 10 molecules; 0.03 eV in the final-state part alone) and 0.17 eV for Mo (3%; 4 molecules; 0.04 eV in the final-state part alone). In tests on Al, Cu or Ru, a line moved by 0.02 eV on average and 0.07 at most with the holes twice as far apart, at the same coverage (6 holes, in PBEsol); by 0.01 eV on average and 0.02 at most with a finer k-mesh (6 holes, in PBEsol); by 0.04 eV on average and 0.14 at most with a cutoff of 600 eV and exact projectors (6 holes, in r²SCAN). At the top of a tall species the holes' distance moved one by 0.11 eV. No thicker slab of a metal was tested. No shift of a surface species from a free molecule was checked against measurements, and such a one also has the error of the face's vacuum level. The lines are for this coverage, and include the field of the species in the other cells. In three PBEsol tests outside metals, a quarter of the coverage moved a line by 0.14 to 0.37 eV, or 14 to 27% of the species' change to the vacuum level. A line also depends on its structure: bonds 0.02 Å shorter moved one molecule's Hf 4f by 0.22 eV.", "substrate": {"about": "Its own lines are of a hole in a supercell of 64 atoms of the bulk crystal, at the slab's calculated lattice. The scales' crystals have lattices of their own, so even a pure metal's line can differ a little from the one that sets its scale.", "binding_energy_eV": {"Mo 3d5/2": {"r²SCAN": 227.9, "RPBE": 227.9, "PBEsol": 227.9}}, "clean_face's_work_function_eV": {"r²SCAN": 4.63, "RPBE": 4.45, "PBEsol": 4.74}, "work_function_with_the_species_in_r²SCAN_eV": 4.0}, "lines": [{"line": "O 1s", "atom": "O1", "which_is": "O in AcOH, bonded to C, and to 3 Mo of the surface", "atoms_like_it_with_itself": 1, "bond_lengths_ang": {"C": [1.45], "surface Mo": [2.13, 2.18, 2.33]}, "height_over_the_clean_face's_outermost_heavy_atom_ang": 1.4, "binding_energy_eV": {"r²SCAN": 531.77, "RPBE": 531.8, "PBEsol": 532.0}, "shifts": [{"from": "free AcOH's O bonded to C", "eV": {"RPBE": -1.85, "PBEsol": -1.52}, "initial-state_part_in_r²SCAN_eV": 2.48, "final-state_part_in_r²SCAN_eV": -4.26}], "in_r²SCAN": {"bader_charge_without_and_with_the_hole_e": [-1.17, -0.77], "species'_gain_of_bader_electrons_with_the_hole": 0.6, "correction_for_the_hole's_images_already_included_eV": 0.0}}, {"line": "C 1s", "atom": "C2", "which_is": "C in AcOH, bonded to 2 O and C, and to Mo of the surface", "atoms_like_it_with_itself": 1, "bond_lengths_ang": {"O": [1.43, 1.45], "C": [1.5], "surface Mo": [2.16]}, "height_over_the_clean_face's_outermost_heavy_atom_ang": 2.1, "binding_energy_eV": {"r²SCAN": 286.59, "RPBE": 286.56, "PBEsol": 286.71}, "shifts": [{"from": "free AcOH's C bonded to 2 O and C", "eV": {"r²SCAN": -4.04, "RPBE": -3.97, "PBEsol": -3.72}, "initial-state_part_in_r²SCAN_eV": 0.04, "final-state_part_in_r²SCAN_eV": -4.08}], "in_r²SCAN": {"bader_charge_without_and_with_the_hole_e": [0.62, -0.13], "species'_gain_of_bader_electrons_with_the_hole": 0.69, "correction_for_the_hole's_images_already_included_eV": -0.01}}, {"line": "O 1s", "atom": "O3", "which_is": "O in AcOH, bonded to H and C, and to Mo of the surface", "atoms_like_it_with_itself": 1, "bond_lengths_ang": {"H": [0.97], "C": [1.43], "surface Mo": [2.25]}, "height_over_the_clean_face's_outermost_heavy_atom_ang": 2.2, "binding_energy_eV": {"r²SCAN": 533.53, "RPBE": 533.5, "PBEsol": 533.58}, "shifts": [{"from": "free AcOH's O bonded to H and C", "eV": {"r²SCAN": -1.97, "RPBE": -2.07, "PBEsol": -1.82}, "initial-state_part_in_r²SCAN_eV": 1.27, "final-state_part_in_r²SCAN_eV": -3.24}], "in_r²SCAN": {"bader_charge_without_and_with_the_hole_e": [-1.22, -0.81], "species'_gain_of_bader_electrons_with_the_hole": 0.56, "correction_for_the_hole's_images_already_included_eV": -0.01}}, {"line": "C 1s", "atom": "C4", "which_is": "C in AcOH, bonded to 3 H and C", "atoms_like_it_with_itself": 1, "bond_lengths_ang": {"H": [1.09, 1.09, 1.1], "C": [1.5]}, "height_over_the_clean_face's_outermost_heavy_atom_ang": 3.4, "binding_energy_eV": {"r²SCAN": 285.1, "RPBE": 285.14, "PBEsol": 285.07}, "shifts": [{"from": "free AcOH's C bonded to 3 H and C", "eV": {"r²SCAN": -1.84, "RPBE": -1.91, "PBEsol": -1.75}, "initial-state_part_in_r²SCAN_eV": 0.47, "final-state_part_in_r²SCAN_eV": -2.31}], "in_r²SCAN": {"bader_charge_without_and_with_the_hole_e": [0.08, -1.11], "species'_gain_of_bader_electrons_with_the_hole": 0.48, "correction_for_the_hole's_images_already_included_eV": -0.09}}, {"line": "Mo 3d5/2", "atom": "Mo5", "which_is": "surface Mo bonded to 10 Mo, and to C and O of the species", "atoms_like_it_with_itself": 1, "bond_lengths_ang": {"Mo": "2.68 to 3.23", "species C": [2.16], "species O": [2.33]}, "height_over_the_clean_face's_outermost_heavy_atom_ang": 0.1, "binding_energy_eV": {"r²SCAN": 227.8, "RPBE": 227.78, "PBEsol": 227.77}, "shifts": [{"from": "the substrate's own line", "eV": {"r²SCAN": -0.1, "RPBE": -0.12, "PBEsol": -0.12}, "initial-state_part_in_r²SCAN_eV": 0.02, "final-state_part_in_r²SCAN_eV": -0.12}], "in_r²SCAN": {"bader_charge_without_and_with_the_hole_e": [0.29, -0.17], "correction_for_the_hole's_images_already_included_eV": 0.0}}, {"line": "Mo 3d5/2", "atom": "Mo6", "which_is": "surface Mo bonded to 10 Mo, and to O of the species", "atoms_like_it_with_itself": 3, "bond_lengths_ang": {"Mo": "2.63 to 3.17", "species O": [2.18]}, "height_over_the_clean_face's_outermost_heavy_atom_ang": 0.1, "binding_energy_eV": {"r²SCAN": 227.85, "RPBE": 227.84, "PBEsol": 227.84}, "shifts": [{"from": "the substrate's own line", "eV": {"r²SCAN": -0.04, "RPBE": -0.06, "PBEsol": -0.05}, "initial-state_part_in_r²SCAN_eV": 0.09, "final-state_part_in_r²SCAN_eV": -0.13}], "in_r²SCAN": {"bader_charge_without_and_with_the_hole_e": [0.2, -0.23], "range_of_the_like_atoms'_initial-state_shifts_from_this_one_eV": [-0.01, 0.07], "correction_for_the_hole's_images_already_included_eV": 0.0}}], "agreement_of_the_functionals": {"shifts_whose_sign_they_agree_on": 5, "shifts_whose_sign_they_disagree_on": 0, "other_shifts_within_0.1_eV_of_zero_in_one_or_more": 1, "their_mean_span": "0.19 eV, or 11% of the shifts' mean size"}, "clean_face's_top_atoms'_binding_energies_in_r²SCAN_eV": ["Mo bonded to 10 Mo, 0.0 Å deep: 227.71", "Mo bonded to 14 Mo, 2.1 Å deep: 228.03"], "structure": {"about": "In Å, with z along the outward normal. The atoms with lines are numbered, and the rest of the species and the slab's nearest atoms follow.", "cell_ang": [[10.891, 0.0, 0.0], [-3.63, 10.268, 0.0], [0.0, 0.0, 21.0]], "atoms": ["O1 0.00 0.00 0.00", "C2 1.28 0.28 0.61", "O3 1.96 -0.98 0.76", "C4 1.12 0.97 1.93", "Mo5 1.53 1.09 -1.37", "Mo6 -1.27 1.10 -1.39", "H 0.52 1.87 1.80", "H 2.09 1.25 2.32", "H 0.61 0.31 2.65", "H 1.45 -1.60 1.30", "Mo -0.30 -1.56 -1.42", "Mo 2.51 -1.58 -1.33", "Mo -3.90 1.04 -1.44", "Mo -2.10 3.61 -1.44", "Mo -2.11 -0.23 -3.56", "Mo -0.30 2.33 -3.57", "Mo 0.62 3.61 -1.44", "Mo 4.24 1.06 -1.46", "Mo 0.61 -0.24 -3.57", "Mo 2.43 2.36 -3.61", "Mo -3.03 2.34 -3.59", "Mo 3.32 3.63 -1.45", "Mo 3.31 -0.22 -3.56", "Mo -3.04 -1.52 -1.46"]}, "run_times": ["the ground state of a slab in VASP, in PBEsol and then RPBE and then r²SCAN (72 atoms): 3,183 s on 16 vCPUs (AMD EPYC).", "a core hole of a slab in VASP, in PBEsol and then RPBE and then r²SCAN, 6 runs (72 atoms): 2,051 to 4,101 s each on 16 vCPUs (AMD EPYC)."]}